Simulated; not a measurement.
{"formula": "K2Ag2NpS4", "space_group": "C2/m", "property": "magnetic ground state among collinear orders", "method": {"name": "r²SCAN", "program": "dft", "known_error": "On compounds of Ce, Yb and the actinides in our tests, it told rightly whether a magnet has a net moment or is an antiferromagnet in 29 of 41, and gave moments to 30 of 43 that have no magnetic order."}, "notes": ["The moments are spins alone, and a site's is that within a sphere whose radius is about 0.4 of its atom's shortest bond.", "A label such as S1 counts that element's sites, in the structure's order.", "The values with spin–orbit coupling rest on a further run, with no atom moved and the spins started along c. All the others leave it out. A small change in an actinide's spin doesn't show that the coupling matters little.", "A partly filled 5f shell has several states in r²SCAN, and a calculation can end in one that is up to 0.1 eV per atom above the lowest, with another gap and another ranking of the magnetic orders.", "The moments on neptunium are the spins alone, without the orbital moment, which opposes the spin and is usually as large or larger. The real moments on neptunium, and their order, may be quite different, or they may vanish.", "The fillings of the 5f orbitals in these states weren't compared, so some of the difference between them may not be a coupling of the spins.", "r²SCAN puts the filled 5f levels of neptunium too high and the empty ones too low, so the real gap may be much wider than r²SCAN's."], "caution": "Some of these results are doubtful; see the notes after them.", "values": {"magnetic_order": "antiferromagnetic", "kind_of_order_is_decided_in_this_method": true, "net_moment_μB_per_formula_unit": 0.0, "site_moments_μB": {"Np": [2.99, -2.99], "S1": [0.05, -0.05]}, "with_spin_orbit": {"sizes_of_spin_moments_μB": {"Np": 2.82}}, "without_it_on_the_same_k_points": {"sizes_of_spin_moments_μB": {"Np": 2.99}}, "list_of_orders": [{"order": "the ground state's order (spins opposed in all of the Np–Np pairs at 4.10 Å, all at 7.68 Å and half at 7.72 Å)", "energy_meV_per_magnetic_atom": -101}, {"order": "parallel spins", "energy_meV_per_magnetic_atom": 0}, {"order": "spins opposed in none of the Np–Np pairs at 4.10 Å, all at 7.68 Å and none at 7.72 Å", "energy_meV_per_magnetic_atom": 0.4}, {"order": "spins opposed in none of the Np–Np pairs at 4.10 Å, none at 7.68 Å and all at 7.72 Å", "energy_meV_per_magnetic_atom": 0.9}]}, "structure": {"cell": {"a": 14.94, "b": 4.103, "c": 7.67, "beta": 111.01}, "sites": [["K", "4i", 0.1361, 0, 0.5667], ["Ag", "4i", 0.3195, 0, 0.0189], ["Np", "2a", 0, 0, 0], ["S", "4i", 0.1926, 0, 0.1943], ["S", "4i", 0.4911, 0, 0.2364]], "relaxed_in": "r²SCAN", "starting_structure": "a calculated one from the Alexandria database"}, "ground_state": {"method": "r²SCAN", "program": "dft", "energy_above_hull_meV_per_atom": 0}, "notes_on_the_results": {"notes": ["By their coarse meshes of k-points, the list's energies can be several meV off.", "Spins are opposed in all of the Np–Np pairs at 4.10 Å. The spins form alternating (1 1 −1) layers, 3.6 Å apart.", "This is the lowest state found from seven collinear starts. The list's distances and energies, per Np, are from rougher runs with fewer k-points, on the structure relaxed from parallel spins. With the two compared states relaxed and with the full k-points, this state lies 104 meV per Np below parallel spins. The list leaves out further states, from +1.2 up."]}}